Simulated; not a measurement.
{"formula": "GaBO3", "space_group": "R-3c", "property": "the gap and the moments in HISS, a hybrid with two range separations", "method": {"name": "a middle-range hybrid, starting from the crystal as relaxed in r²SCAN", "program": "dft", "run_in": "HISS", "in_general": "HISS has exact exchange only at middle range (Lucero et al., 2012). Spin–orbit coupling and zero-point motion are left out. Allowing for those, in our tests it usually beat HSE06 in main-group semiconductors above 1.5 eV (tetrahedral ones mostly within 0.3), copper and silver halides, and wide-gap ionic crystals, though there it stays too narrow. Narrower gaps were too wide, and transition-metal oxides' by up to 3 eV. The DFT code gives the levels and the moments, and our own scripts find the band edges among them.", "caveats": ["The authors of HISS fitted its three parameters partly to the band gaps of a small set of solids, and this crystal may have been among them."]}, "notes": ["The DFT code calculated the crystal as relaxed in r²SCAN, with no atom moved, in HISS, which has exact exchange only at middle range, on PBE: at most 36%, where two electrons are 0.8 Å apart, and none where they meet or are far apart."], "structure": {"cell": {"a": 4.572, "c": 14.198}, "sites": [["Ga", "6b", 0, 0, 0], ["B", "6a", 0, 0, 0.25], ["O", "18e", 0.301, 0, 0.25]], "relaxed_in": "r²SCAN", "starting_structure": "a measured one from the Crystallography Open Database"}, "values": {"band_gap_by_HISS_in_eV": 7.52, "excess_of_the_least_direct_gap_over_the_band_gap_by_HISS_in_eV": 0}, "notes_on_the_results": {"notes": ["Band gap (HISS): 7.52 eV, direct, at Γ. r²SCAN's own gap is 5.03 eV, and direct."]}, "run_times": {"this_calculation": ["HISS single point with band energies (10 atoms, 4×4×4 k-mesh, bands at 1 k-point): 16 s on 16 vCPUs (Intel Xeon)."]}}